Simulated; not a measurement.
{"formula": "ErAs", "space_group": "Fm-3m", "property": "Seebeck coefficient against doping and temperature", "of": {"carriers": "holes"}, "method": {"name": "Boltzmann equation at a constant relaxation time, on HSE06's bands without spin–orbit coupling, as our own script fitted them to its levels and r²SCAN's", "program": "Our DFT code and BoltzTraP2 26.3.1", "known_error": "In our tests on five undoped semimetals at 300 K, it had the wrong sign in two, and missed the measured coefficients by 8 to 79 μV/K, while it gave another, Fe₂VAl, a false gap of about 1 eV. In later tests with our DFT code on ScAs and WSi₂, whose bands overlap by over 1 eV, it had the right signs, and missed their small coefficients by up to 7 μV/K. Our only test on a doped crystal whose bands overlap by over 0.1 eV in r²SCAN was Cu₃SbSe₄, which is really a semiconductor, and there it missed measured coefficients by up to 370 μV/K. Those tests were with spin–orbit coupling."}, "notes": ["Each mass is that of one parabolic band with as many holes and the same conductivity or Seebeck coefficient. Those are of the holes alone, and count the undoped crystal's own among them.", "While one sign of carrier conducts, the coefficient depends on how the relaxation time changes with energy, and not on its length. The second set of values has scattering in proportion to the density of states, which in doped crystals missed measurements by more, nearly always falling short, and sometimes had the wrong sign. Among undoped semimetals it had the measured sign in CoSi, NbP, NbAs, TaAs and ScAs, but on r²SCAN's bands not in Fe₂VAl.", "Doping only moves the Fermi level in the static crystal's bands, which is crude at 10²¹ per cm³. Phonon drag and polarons are left out, and whether the crystal can be so doped or so heated isn't calculated.", "The remaining notes are on the crystal's structure and ground state.", "Er is calculated as trivalent, with its 4f electrons held in the core, so their moment and levels are left out. Its PAW file is pslibrary's, regenerated with an added f projector that was set by agreement with VASP."], "caution": "Some of these results are doubtful; see the notes after them.", "structure": {"cell": {"a": 5.746}, "sites": [["Er", "4a", 0, 0, 0], ["As", "4b", 0.5, 0.5, 0.5]], "relaxed_in": "r²SCAN", "starting_structure": "a measured one from the Crystallography Open Database"}, "values": {"net_doping_per_cm3": [1e+18, 1e+19, 1e+20, 1e+21], "seebeck_coefficient_microvolt_per_K": {"300 K": [-6, -6, -4, 14], "600 K": [-10, -10, -8, 24], "900 K": [-14, -14, -10, 32]}, "seebeck_coefficient_with_scattering_by_density_of_states_microvolt_per_K": {"300 K": [-4, -4, -3, 4], "600 K": [-7, -7, -5, 8], "900 K": [-9, -9, -7, 8]}, "conductivity_over_relaxation_time_1e18_per_ohm_m_s": {"300 K": [77, 77, 76, 91], "600 K": [79, 79, 77, 92], "900 K": [81, 81, 80, 95]}, "undoped_seebeck_coefficient_microvolt_per_K": {"300 K": -6, "600 K": -10, "900 K": -14}, "undoped_seebeck_coefficient_with_scattering_by_density_of_states_microvolt_per_K": {"300 K": -4, "600 K": -7, "900 K": -9}, "undoped_conductivity_over_relaxation_time_1e18_per_ohm_m_s": {"300 K": 77, "600 K": 79, "900 K": 81}, "undoped_carriers_of_each_sign_per_cm3": {"300 K": 2.7e+20, "600 K": 2.9e+20, "900 K": 3.1e+20}, "fermi_level_below_the_valence_band_top_eV": {"300 K": [0.38, 0.38, 0.41, 0.73], "600 K": [0.38, 0.38, 0.41, 0.73], "900 K": [0.38, 0.38, 0.42, 0.72]}, "conductivity_mass_in_electron_masses": {"300 K": [0.22, 0.23, 0.23, 0.31], "600 K": [0.23, 0.23, 0.24, 0.31], "900 K": [0.24, 0.24, 0.25, 0.32]}, "seebeck_mass_in_electron_masses": {"300 K": [0.39, 0.39, 0.4, 0.51], "600 K": [0.4, 0.4, 0.41, 0.52], "900 K": [0.42, 0.42, 0.42, 0.52]}, "highest_power_factor_over_relaxation_time_1e10_W_per_m_K2_s": {"300 K": 1.8, "600 K": 5.5, "900 K": 9.8}, "doping_at_that_power_factor_per_cm3": {"300 K": 1e+21, "600 K": 1e+21, "900 K": 1e+21}, "seebeck_coefficient_at_that_power_factor_microvolt_per_K": {"300 K": 14, "600 K": 24, "900 K": 32}, "overlap_of_these_bands_eV": 0.69}, "ground_state": {"method": "r²SCAN", "program": "our DFT code", "energy_above_hull_meV_per_atom": 0, "magnetic_order_without_4f_moments": "none"}, "notes_on_the_results": {"notes": ["The bands are r²SCAN's, corrected by a fit to HSE06's own levels at 58 k-points. Near the edges the fit misses a point that is left out of it by about 1 meV, on average.", "The bands have an overlap of 0.69 eV, against an overlap of 0.72 eV in r²SCAN. A narrow gap or an overlap can change much with the method, and these results with it. The 4f electrons of Er are held in the core. That leaves out their moments, which would scatter the carriers, and their levels, which may lie in the gap and trap them.", "Within 0.3 eV of their top, the valence bands have maxima at Γ (one valley, shared by 3 bands).", "These bands leave out spin–orbit coupling, which our DFT code can't give with the PAW files that we made to hold 4f in the core. It would change the coefficient wherever it splits or moves a band's edge, and may well split the holes', which several bands share. In VASP's r²SCAN, the bands have an overlap of 0.86 eV with it, and an overlap of 0.71 eV without.", "BoltzTraP2 interpolated the bands from 463 k-points that symmetry leaves distinct, and misses further points in and around the overlap by about 3 meV.", "If the real crystal has a gap, even HSE06 may leave it too narrow or closed, since the structure was relaxed without one, which can move the bonds that set it.", "The undoped crystal's own electrons and holes change the coefficient by 10 μV/K or more up to 10²⁰ per cm³ at 300 K, up to 10²⁰ at 600 K and up to 10²¹ at 900 K, and the second set's often at heavier doping and lower temperature too. Those values, of which some even have their sign reversed, hang on the overlap, and on giving electrons and holes the same relaxation time.", "The undoped values hang on the overlap, and the coefficient above all on the assumption that electrons and holes have the same relaxation time.", "The highest power factor is sought among the dopings of 10¹⁷ to 10²¹ per cm³ that give the coefficient the carriers' own sign, and leave the Fermi level within 0.5 eV of the overlap. At 300, 600 and 900 K it is still rising at one of those limits. At 300, 600 and 900 K its coefficient is under 100 μV/K in size, so the carriers' own conduction of heat would leave a poor thermoelectric."]}, "run_times": {"this_property": ["Our DFT code, r²SCAN single point with band energies, 6 runs (2 atoms, 10×10×10 k-mesh): from 6 s (bands at 10 k-points) to 10 s (bands at 242 k-points) on 4 vCPUs (Intel Xeon), summing to 43 s.", "Gaussian-process model of a hybrid's correction to the bands, 3 runs: 2 s each on 4 vCPUs (AMD EPYC), summing to 6 s.", "Our DFT code, HSE06 single point with band energies, 2 runs (2 atoms, 5×5×5 k-mesh, light settings): 33 s (bands at 20 k-points) and 45 s (bands at 28 k-points) on 16 vCPUs (Intel Xeon).", "BoltzTraP2, band interpolation and Boltzmann transport (2 atoms, 4 bands, 463 irreducible k-points): 28 s on 4 vCPUs (AMD EPYC).", "BoltzTraP2, band interpolation and search for valleys (2 atoms, 4 bands, 463 irreducible k-points): 34 s on 4 vCPUs (AMD EPYC).", "Together these used 28 vCPU-minutes."]}}